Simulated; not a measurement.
{"formula": "GaAs", "space_group": "P6_3mc", "property": "point defect", "of": {"defect": "interstitial Ga"}, "method": {"name": "r²SCAN supercell at one k-point, searched from several starting structures in PBEsol, corrected for its size, and set against HSE06's band edges", "program": "VASP 6.6.1, with our DFT code for the band edges and the permittivity, and pydefect 0.10.1 for the correction", "known_error": "This sort of defect wasn't checked systematically, but donors' levels deeper than 0.1 eV were 0.4 eV from measured ones on average, and anion vacancies' 0.6 eV; formation energies were 0.5 eV off for Schottky and Frenkel pairs, nearly all in halides, and a like calculation of neutral oxygen vacancies was 0.8 eV off."}, "notes": ["Charges from +3 to +1 were calculated, in a supercell of 48 atoms whose images lie 10.4 Å apart. There, at one mean-value k-point, away from Γ, VASP relaxed eleven defect structures with PBEsol, and then, with r²SCAN, the best at each charge that the defect held. A relaxation stops, often at its first step in the second functional, once it is predicted to gain under 4 meV more in the first or 8 meV in the second, and that gain is counted. One that runs out of steps may have up to 50 meV left. The size correction (after Kumagai and Oba) uses a static permittivity of 12.7 to 13.4 by axis.", "Only the nearest neighbours are listed, so longer bonds may be left out."], "caution": "Some of these results are doubtful; see the notes after them.", "values": {"host_band_gap_eV": 1.34, "stable_charges": [1, 0], "further_charges_may_be_stable": true, "transition_levels": [{"charges": "+1/0", "above_valence_band_eV": 1.34, "below_conduction_band_eV": 0.01, "kind": "shallow donor"}], "formation_energy_with_fermi_level_at_valence_band_top_eV": {"+1": 1.63, "0": 2.96}, "formation_energy_with_fermi_level_in_mid_gap_eV": 2.3, "growth_for_these_energies": {"favours_the_defect": "most", "chemical_potentials_from_elements_at_0_K_eV": {"Ga": 0.0}, "in_equilibrium_with": ["elemental Ga"]}, "opposite_growth": {"chemical_potentials_from_elements_at_0_K_eV": {"Ga": -0.89}, "in_equilibrium_with": ["elemental As"], "adds_to_formation_energy_eV": 0.88}}, "structure": {"cell": {"a": 3.994, "c": 6.587}, "sites": [["Ga", "2b", "1/3", "2/3", 0], ["As", "2b", "1/3", "2/3", 0.3739]], "relaxed_in": "r²SCAN", "starting_structure": "a calculated one from the Open Quantum Materials Database"}, "ground_state": {"method": "r²SCAN", "program": "our DFT code", "energy_above_hull_meV_per_atom": 11, "magnetic_order": "none"}, "notes_on_the_results": {"notes": ["Aligned by the mean electrostatic potential, HSE06's valence-band top lies 0.15 eV below r²SCAN's, and its conduction-band bottom 0.25 eV above r²SCAN's, whose gap is 0.94 eV with the supercell's settings. Unless it is said below, a deep level stays put while those edges move, so its depth changes by that edge's shift.", "The level (+1/0) is shallow: no supercell had that charge, and a hydrogen-like model with a calculated band mass of 0.091 free-electron masses binds it by under 0.01 eV.", "At a charge of +1, it has 6 As at 2.67 to 3.07 Å and 6 Ga at 2.72 to 3.22 Å.", "No run was made at a charge of 0, so a deeper state there isn't ruled out. No run was made at a negative charge, since the search stops where PBEsol shows no level of the defect's own for more electrons, so such a state isn't ruled out.", "With the Fermi level at the valence-band top, the formation energy is 2.94 eV at a charge of +3 and 3.11 eV at +2. By these runs those charges are never stable, and in a larger cell the defect may not keep them.", "The remaining notes are on the crystal's structure and ground state.", "The crystal lies 11 meV per atom above another structure of this formula, a measured one (COD 9008845) in space group F-43m.", "At its size, the gap in r²SCAN is typically 20 to 40% too narrow, by our tests, and can be under half the real one."]}, "run_times": {"this_property": ["Our DFT code, r²SCAN single point (4 atoms, 144 k-points): 5 s on 4 vCPUs (AMD EPYC).", "Our DFT code, HSE06 single point with band energies (4 atoms, 196 k-points, bands at 1 k-point): 20 s on 16 vCPUs (AMD EPYC).", "Our DFT code, r²SCAN single point with band energies (4 atoms, 320 k-points, bands at 4 k-points): 7 s on 4 vCPUs (AMD EPYC).", "Our DFT code, r²SCAN DFPT Γ-point phonons, permittivity and Born charges with their ground state (4 atoms, 320 k-points, 1,152-point k-mesh for the density and further k-points of its own for the field's response): 88 s on 4 vCPUs (AMD EPYC).", "pydefect, finite-size charge corrections, 14 runs: 2 to 3 s each on 4 vCPUs, summing to 35 s.", "Its runs, timed or not, include those on the perfect crystal, and any on an element, but not those behind its hull of competing phases."]}}